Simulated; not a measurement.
{"fragment": "TiCpCl2", "formula": "TiC5H5Cl2", "abbreviations": {"Cp": "cyclopentadienyl, C5H5"}, "face": "TiSi(210)", "about": "Part of a network of reactions for the thermal atomic layer deposition of TiSi on itself. The slab was cut from the crystal at rev-vdW-DF2's lattice (a = 6.520, b = 3.632, c = 4.994 Å), and is 8.2 Å thick, with its lowest 56% of atoms held and Si outermost. In rev-vdW-DF2 it had the lowest surface energy of 38 endings of 9 low-index faces that aren't polar, each in its smallest cell, at chemical potentials midway between those of the film's equilibria with its two neighbouring solids. In rev-vdW-DF2's tests of this slab with Cl, CO and an adatom, a finer k-mesh than the energies' moved an energy of adsorption by up to 0.005 eV (0.3%), a wider cell (where the site was the same) by 0.006 eV (0.4%), and more held layers by 0.03 eV (1.6%), where the percentages are of those energies' mean size.", "method": "Plane-wave PAW DFT. rev-vdW-DF2 made the structures and vibrations, from starts that learned potentials proposed, and r²SCAN+rVV10, optB88-vdW and RPBE are single points on those structures. optB88-vdW is close kin to rev-vdW-DF2, so their agreement shows little, and RPBE has no dispersion, so it binds large fragments too weakly. A star marks what is adsorbed. Each fragment is alone in its cell on a clean face, where a film that grows is crowded and rough. Energies are electronic, with no zero-point energy unless they say so. The slab is Ti32Si32, with its lowest 36 atoms held, in a cell of 0.97 nm² by 25 Å, with a dipole correction. Its k-mesh is 2×2 shifted for structures and 3×3 shifted for energies, which are extrapolated from a Gaussian smearing of 0.2 eV. Each energy had a search for lower electronic states. rev-vdW-DF2's also tested for a magnet, and the other methods have spin only where it found one. Free molecules and solids were relaxed in rev-vdW-DF2 too, in cells and meshes of their own, and each method has one cutoff for them and the slab. Atoms count as bonded within 1.22 times the sum of their covalent radii plus 0.1 Å, and hollows of different stacking aren't told apart. Wavenumbers are with the slab held still, so by the reduced mass the stretch of a bond to one of its atoms is too low, by up to about half where that atom is much the lighter.", "search": "The learned potential PET-MAD relaxed 112 starts, which were made by docking it at random sites. It then tried 96 changes to the lowest. Another learned potential relaxed 144 more starts. DFT relaxed 5 of the proposed structures.", "known_errors": ["Against 9 binding energies of H, O and small molecules on Ru, Rh and Ir, derived from measurements, the mean absolute error was 0.33 eV (29% of the mean size) in rev-vdW-DF2, 0.49 (43%) in r²SCAN+rVV10, 0.33 (29%) in optB88-vdW and 0.29 (25%) in RPBE. In rev-vdW-DF2, all of them were too strong. RPBE's error is mostly that of NH₃ and two alkanes, which it binds too weakly or not at all. In rev-vdW-DF2, 7 differences between them of over 0.2 eV (0.61 on average) were 25% off, and 100% had the right sign. So rev-vdW-DF2 missed our pass mark (0.2 eV and 25%, with differences under 50% off and 85% right in sign). Trends between faces are barely tested. No measured case had a halogen, a precursor or a large ligand, or was on Mo or a compound.", "In all 26 whole reactions that were checked against tabulated enthalpies (of metal halides, carbonyls and RuO₄), all four methods put the way from the gaseous precursor to the film too far uphill, by a mean 1.6 to 1.9 eV a molecule (47% to 57% of the mean size). Their spread doesn't show this error, and how it's shared among the steps is unknown.", "A random 75 early fragments were searched again, about three times as hard and from another seed. In rev-vdW-DF2 that found a state over 0.1 eV lower (3% of a mean formation energy) in 6 of them, by at most 0.8 eV. The larger ones among them had had about 50 to 65 starts on PET-MAD, where later ones have 112."], "first_starts_that_became_something_else_on_PET-MAD": {"TiCpCl* + Cl*": 2, "Ti(CHCHCHCHCH)Cl* + Cl*": 1, "TiH(cyclo[CCHCHCHCH])Cl* + Cl*": 1, "Ti(CHCHCHCHCHCl)Cl*": 1, "others": 1}, "formation_energy_eV": {"reaction": "Ti(solid) + 5 CH4(g) + 2 HCl(g) → TiCpCl2* + 8.5 H2(g)", "rev-vdW-DF2": 0.01, "r²SCAN+rVV10": 0.46, "optB88-vdW": -0.16, "RPBE": 2.4, "range": "2.56 eV, 338% of their mean size (0.62 eV without RPBE)", "signs": "differ"}, "in_rev-vdW-DF2": {"bonded": "Ti to 2 Si and 3 Ti; Cl to 1 Ti (×2)", "bonds_to_the_slab_Å": {"Ti1–Si(s)": [2.57, 2.62], "Ti1–Ti(s)": [3.25, 3.31, 3.32], "Cl12–Ti(s)": [2.6], "Cl13–Ti(s)": [2.4]}, "own_bonds_Å": {"Ti1–C2": 2.35, "Ti1–C4": 2.37, "C2–C4": 1.43, "Ti1–C6": 2.38, "C4–C6": 1.42, "Ti1–C8": 2.39, "C6–C8": 1.42, "Ti1–C10": 2.38, "C2–C10": 1.43, "C8–C10": 1.42, "Ti1–Cl12": 2.4, "Ti1–Cl13": 2.43}, "bader_charge_e": -0.31, "bader_charges_e": {"Ti1": 1.49, "C2": -0.24, "C4": -0.14, "C6": -0.11, "C8": -0.12, "C10": -0.13, "Cl12": -0.67, "Cl13": -0.66}, "work_function_eV": {"clean": 4.59, "with_it": 4.09}, "d_band_centre_of_the_bonded_atoms_when_clean_eV": 1.03, "largest_move_of_a_slab_atom_Å": 0.2, "wavenumbers_cm-1": "54 65 83 88 121 134 146 161 192 230 255 265 312 326 372 590 593 790 798 812 824 854 898 935 980 1030 1036 1056 1116 1225 1342 1360 1413 1416 2823 3129 3140 3150 3159", "poses_and_their_eV_above_it_on_the_structures_mesh": [["Ti to 2 Si and 3 Ti; Cl to 1 Ti (×2)", 0.0], ["Ti to 2 Si and 2 Ti; Cl to 1 Ti (×2)", 0.09], ["Ti to 2 Si and 3 Ti; Cl to 1 Ti (×2)", 0.18], ["Ti to 2 Si and 1 Ti; Cl to 2 Ti; Cl to 1 Ti", 0.21]], "structure_Å": "Ti1 0.00 0.00 1.68; C2 1.70 -1.48 2.33; H3 2.45 -2.09 1.77; C4 1.98 -0.22 2.95; H5 2.84 0.42 2.72; C6 0.94 0.05 3.86; H7 0.85 0.95 4.47; C8 0.02 -1.03 3.83; H9 -0.90 -1.10 4.41; C10 0.49 -1.98 2.90; H11 0.02 -2.93 2.65; Cl12 -2.39 -0.05 1.90; Cl13 -0.13 2.39 2.13; Si(s) 0.34 0.30 -0.85; Ti(s) -2.23 0.28 -0.68; Ti(s) 2.04 -1.66 -0.32; Ti(s) -0.20 2.70 -0.24; Si(s) -0.56 -1.83 -0.11"}, "run_times": ["a search for a fragment's poses with the learned potential PET-MAD (77 atoms): 984 s on 16 vCPUs (Intel Xeon).", "relaxations with a learned potential, and not DFT (77 atoms): 24 s on one shared H100.", "rev-vdW-DF2 relaxation of a slab, 6 runs (64 to 77 atoms): 52 to 283 s each on 16 vCPUs (AMD EPYC, Intel Xeon).", "rev-vdW-DF2 single point on a slab, with a search for lower electronic states, 4 runs (64 to 77 atoms): 60 to 607 s each on 16 vCPUs (AMD EPYC, Intel Xeon).", "r²SCAN+rVV10 single point on a slab, with a search for lower electronic states, 2 runs (64 to 77 atoms): 174 to 346 s each on 16 vCPUs (AMD EPYC, Intel Xeon).", "optB88-vdW single point on a slab, with a search for lower electronic states, 2 runs (64 to 77 atoms): 50 to 72 s each on 16 vCPUs (Intel Xeon).", "RPBE single point on a slab, with a search for lower electronic states, 2 runs (64 to 77 atoms): 32 to 61 s each on 16 vCPUs (AMD EPYC, Intel Xeon).", "rev-vdW-DF2 force constants of an adsorbate by finite differences in the DFT code, 3 runs (77 atoms): 274 to 749 s each on 16 vCPUs (AMD EPYC, Intel Xeon)."]}